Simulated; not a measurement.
{"formula": "MgTiTeO6", "space_group": "P-31c", "property": "infrared spectrum", "method": {"name": "r²SCAN, from the harmonic vibrations at Γ and the Born charges", "program": "dft", "known_error": "In our tests of r²SCAN on 200 measured infrared and Raman lines of 41 crystals, half of the frequencies were within 1.6% and nine in ten within 7%, soft ones worst, but no intensity was compared with a measurement."}, "notes": ["By symmetry, the optical modes are 3A1g + 8Eg, seen in Raman spectra alone; 5A2u + 9Eu, seen in infrared spectra alone; and 4A1u + 5A2g, seen in neither.", "Only a few kinds of bond are examined in naming a mode's motion, so it may also stretch others.", "The lines are at their harmonic, transverse frequencies. Stability away from Γ wasn't calculated. Intensities are areas, averaged over directions and for a mole of the formula as it's written. A relative one has the largest as 100, and is null where symmetry forbids the line. Brackets give the direction of the field that is absorbed. Only the main shares of the kinetic energy are given.", "The values leave out spin–orbit coupling.", "The remaining notes are on the crystal's structure and ground state.", "In a wide-gap oxide of Ti, V, Nb, Ta, Mo or W, the gap in r²SCAN is typically 0 to 15% below the measured edge of absorption, by our tests."], "caution": "The crystal's structure or ground state is in some doubt; see the notes after the results.", "structure": {"cell": {"a": 5.071, "c": 9.041}, "sites": [["Mg", "2b", 0, 0, 0], ["Ti", "2c", "1/3", "2/3", 0.25], ["Te", "2d", "2/3", "1/3", 0.25], ["O", "12i", 0.0061, 0.3578, 0.6343]], "relaxed_in": "r²SCAN", "starting_structure": "a calculated one from the Alexandria database"}, "values": {"infrared_active_lines": 14, "strongest_line_cm-1": 322, "its_intensity_km_per_mol": 3093, "total_intensity_km_per_mol": 8659, "highest_polar_longitudinal_frequency_cm-1": 760, "lines": [{"frequency_cm-1": 86, "symmetry": "Eg", "relative_intensity": null, "raman_active": true, "kinetic_energy": "Te 50%, O 32%, Ti 18%"}, {"frequency_cm-1": 101, "symmetry": "A2g", "relative_intensity": null, "raman_active": false, "kinetic_energy": "Te 65%, Ti 31%"}, {"frequency_cm-1": 112, "symmetry": "A2u (∥ c)", "relative_intensity": 2, "raman_active": false, "kinetic_energy": "Ti 58%, Te 35%"}, {"frequency_cm-1": 152, "symmetry": "A2g", "relative_intensity": null, "raman_active": false, "kinetic_energy": "Ti 50%, O 30%, Te 20%"}, {"frequency_cm-1": 214, "symmetry": "Eu (⊥ c)", "relative_intensity": 6, "raman_active": false, "kinetic_energy": "Mg 75%, O 22%"}, {"frequency_cm-1": 242, "symmetry": "Eu (⊥ c)", "relative_intensity": 2, "raman_active": false, "kinetic_energy": "O 47%, Mg 47%"}, {"frequency_cm-1": 243, "symmetry": "Eu (⊥ c)", "relative_intensity": 9, "raman_active": false, "kinetic_energy": "Mg 60%, O 33%"}, {"frequency_cm-1": 243, "symmetry": "A2u (∥ c)", "relative_intensity": 14, "raman_active": false, "kinetic_energy": "Mg 66%, O 31%"}, {"frequency_cm-1": 282, "symmetry": "A2u (∥ c)", "relative_intensity": 2, "raman_active": false, "kinetic_energy": "O 73%, Mg 19%"}, {"frequency_cm-1": 287, "symmetry": "Eg", "relative_intensity": null, "raman_active": true, "kinetic_energy": "O 93%"}, {"frequency_cm-1": 309, "symmetry": "A2g", "relative_intensity": null, "raman_active": false, "kinetic_energy": "O 98%"}, {"frequency_cm-1": 309, "symmetry": "A1u", "relative_intensity": null, "raman_active": false, "kinetic_energy": "Mg 81%, O 19%"}, {"frequency_cm-1": 322, "symmetry": "Eu (⊥ c)", "relative_intensity": 100, "raman_active": false, "kinetic_energy": "O 74%, Ti 17%"}, {"frequency_cm-1": 337, "symmetry": "Eg", "relative_intensity": null, "raman_active": true, "kinetic_energy": "O 68%, Ti 28%"}, {"frequency_cm-1": 372, "symmetry": "Eg", "relative_intensity": null, "raman_active": true, "kinetic_energy": "Ti 41%, Te 31%, O 28%"}, {"frequency_cm-1": 374, "symmetry": "Eu (⊥ c)", "relative_intensity": 2, "raman_active": false, "kinetic_energy": "Ti 51%, Te 27%"}, {"frequency_cm-1": 386, "symmetry": "A1u", "relative_intensity": null, "raman_active": false, "kinetic_energy": "O 84%, Mg 16%"}, {"frequency_cm-1": 401, "symmetry": "A1g", "relative_intensity": null, "raman_active": true, "kinetic_energy": "O 100%"}, {"frequency_cm-1": 454, "symmetry": "Eu (⊥ c)", "relative_intensity": 72, "raman_active": false, "kinetic_energy": "O 92%", "motion": "stretches Ti–O"}, {"frequency_cm-1": 471, "symmetry": "Eg", "relative_intensity": null, "raman_active": true, "kinetic_energy": "O 95%", "motion": "stretches Ti–O"}, {"frequency_cm-1": 500, "symmetry": "Eg", "relative_intensity": null, "raman_active": true, "kinetic_energy": "O 98%", "motion": "stretches Ti–O"}, {"frequency_cm-1": 505, "symmetry": "Eu (⊥ c)", "relative_intensity": 32, "raman_active": false, "kinetic_energy": "O 97%", "motion": "stretches Ti–O"}, {"frequency_cm-1": 524, "symmetry": "A2u (∥ c)", "relative_intensity": 12, "raman_active": false, "kinetic_energy": "O 81%", "motion": "stretches Ti–O"}, {"frequency_cm-1": 534, "symmetry": "A2g", "relative_intensity": null, "raman_active": false, "kinetic_energy": "O 94%", "motion": "stretches Ti–O and Te–O"}, {"frequency_cm-1": 587, "symmetry": "Eg", "relative_intensity": null, "raman_active": true, "kinetic_energy": "O 95%", "motion": "stretches Te–O"}, {"frequency_cm-1": 597, "symmetry": "Eu (⊥ c)", "relative_intensity": 4, "raman_active": false, "kinetic_energy": "O 97%", "motion": "stretches Te–O"}, {"frequency_cm-1": 619, "symmetry": "A2u (∥ c)", "relative_intensity": 18, "raman_active": false, "kinetic_energy": "O 80%", "motion": "stretches Te–O"}, {"frequency_cm-1": 655, "symmetry": "A1g", "relative_intensity": null, "raman_active": true, "kinetic_energy": "O 100%", "motion": "stretches Ti–O"}, {"frequency_cm-1": 659, "symmetry": "A1u", "relative_intensity": null, "raman_active": false, "kinetic_energy": "O 98%", "motion": "stretches Ti–O"}, {"frequency_cm-1": 665, "symmetry": "Eg", "relative_intensity": null, "raman_active": true, "kinetic_energy": "O 91%", "motion": "stretches Te–O"}, {"frequency_cm-1": 678, "symmetry": "Eu (⊥ c)", "relative_intensity": 5, "raman_active": false, "kinetic_energy": "O 92%", "motion": "stretches Te–O"}, {"frequency_cm-1": 686, "symmetry": "A1g", "relative_intensity": null, "raman_active": true, "kinetic_energy": "O 100%", "motion": "stretches Te–O"}, {"frequency_cm-1": 689, "symmetry": "A1u", "relative_intensity": null, "raman_active": false, "kinetic_energy": "O 99%", "motion": "stretches Te–O"}, {"frequency_cm-1": 729, "symmetry": "A2g", "relative_intensity": null, "raman_active": false, "kinetic_energy": "O 74%", "motion": "stretches Te–O and Ti–O"}]}, "ground_state": {"method": "r²SCAN", "program": "dft", "energy_above_hull_meV_per_atom": 54, "magnetic_order": "none"}, "notes_on_the_results": {"notes": ["The Born charges, as means over directions and each element's atoms, are 2.51 for Mg, 5.05 for Ti, 4.97 for Te and −2.09 for O. A line's dipole needn't follow from the mean Born charges, since their principal values run from 3.11 to 6.02 for Ti, from 2.96 to 5.98 for Te and from −3.23 to −1.14 for O.", "The remaining notes are on the crystal's structure and ground state.", "The crystal lies 54 meV per atom above another structure of this formula, one from our own calculations in space group P4_2nm."]}, "run_times": {"this_property": ["r²SCAN DFPT Γ-point phonons, permittivity and Born charges with their ground state (18 atoms, 48 k-points, further k-points of its own for the field's response): 38 s on 16 vCPUs (Intel Xeon)."]}}